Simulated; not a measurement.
{"formula": "CuGeO3", "space_group": "Pmma", "property": "the electronic and static permittivities, Born charges and optical vibrations at Γ", "method": {"name": "the dielectric response, starting from the crystal as relaxed in B3LYP", "program": "our DFT code", "run_in": "B3LYP", "as_run": ["Our DFT code calculated the response to a field and the vibrations at Γ by perturbation theory in B3LYP, for the relaxed crystal, in its magnetic order. The force constants come from a coarser k-mesh than usual, on which soft polar vibrations come out too soft."], "by_quantity": ["birefringence: B3LYP, of the electrons alone, at long wavelengths; in size", "refractive index: B3LYP, of the electrons alone, at long wavelengths"], "in_general": "Perturbation theory gives the electronic permittivity and, except in most magnets, the Born charges. Where it can't take the ground state's functional, another stands in. Harmonic vibrations give the ions' part. Against measurements, r²SCAN's electronic permittivity was typically 5% off (HSE06's 2%), at worst 31% high or 66% low, and the top frequency 3%. Across 120 crystals, r²SCAN's static permittivity was typically 4% off below 20, and 21% above. Our DFT code gives the electrons' response and force constants. A repeat uses VASP. Our own scripts take slopes where runs give only forces or Berry phases, impose symmetry and sum rules, find the modes, and apply Gonze and Lee's formulas."}, "notes": ["Our DFT code calculated the response to a field and the vibrations at Γ by perturbation theory in B3LYP, for the relaxed crystal, in its magnetic order. The force constants come from a coarser k-mesh than usual, on which soft polar vibrations come out too soft."], "caution": "Some of these results are doubtful; see the notes after them.", "values": {"electronic_permittivity": 3.15, "static_permittivity": null, "refractive_index": 1.776, "birefringence": 0.269, "lowest_optical_vibration_at_Γ_in_cm⁻¹": 10, "highest_vibration_at_Γ_without_the_longitudinal_shift_in_cm⁻¹": 874, "highest_vibration_at_Γ_with_the_longitudinal_shift_in_cm⁻¹": 874}, "structure": {"cell": {"a": 9.384, "b": 2.971, "c": 5.095}, "sites": [["Cu", "2a", 0, 0, 0], ["Ge", "2f", 0.25, 0.5, 0.3652], ["O", "2e", 0.25, 0, 0.5571], ["O", "4j", 0.0954, 0.5, 0.1725]], "relaxed_in": "B3LYP", "starting_structure": "a measured one from the Crystallography Open Database"}, "notes_on_the_results": {"notes": ["Electronic permittivity ε∞, with the ions held: 3.11 along a, 3.65 along b and 2.70 along c, with a mean of 3.15. Well below the gap and above the vibrations, the mean gives a refractive index of 1.776, and the birefringence is 0.269. Light that passes straight through the layers has indices of 1.763 and 1.912, which differ by 0.149.", "Born charges in e, as means over directions: Cu +1.85 (principal values +1.02, +2.01 and +2.53), Ge +3.26 (principal values +2.51, +3.63 and +3.64), O1 −1.76 (principal values −2.60, −1.41 and −1.27), O2 −1.68 (principal values −2.37, −1.78 and −0.88).", "The static permittivity is too unsure to count as a result. A polar vibration, at 10 cm⁻¹, is too near zero to tell whether the crystal would distort, since for such a vibration a real frequency under 60 cm⁻¹ can't be told from an imaginary one. As calculated, the static permittivity would be 11.0 along a, 6.10 along b and 4.13 along c, with a mean of 7.07. The polar vibrations' mean frequency, weighted by what each adds and taken over inverse squares, is only roughly 14 cm⁻¹.", "Optical vibrations at Γ, without the longitudinal shift, run from 10 to 874 cm⁻¹, and number 27. The lowest one's kinetic energy is 59% Cu and 35% O, and the highest one's 87% O and 13% Ge. With the field that a long polar wave brings, the polar vibrations reach 852 cm⁻¹ at most, so the highest frequency is still the 874 of one that isn't polar."], "on_the_method": {"caveats": ["The static permittivity is too unsure to count as a result. A polar vibration, at 10 cm⁻¹, is too near zero to tell whether the crystal would distort, since for such a vibration a real frequency under 60 cm⁻¹ can't be told from an imaginary one."]}}, "run_times": {"this_calculation": ["Our DFT code, B3LYP DFPT Γ-point phonons with their ground state (20 atoms, 18 k-points, spin-polarised): 33 min on 32 vCPUs (Intel Xeon).", "Our DFT code, B3LYP single point (20 atoms, 18 k-points, spin-polarised): 1.7 min on 16 vCPUs (AMD EPYC).", "Our DFT code, B3LYP DFPT permittivity and Born charges with their ground state, 2 runs (20 atoms, spin-polarised): 12 min (18 k-points) and 34 min (64 k-points) on 32 vCPUs (AMD EPYC).", "Together these used 42 vCPU-hours."]}}